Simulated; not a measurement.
{"formula": "CuZn2InS4", "space_group": "I-42m", "property": "point defect", "of": {"defect": "Zn on Cu's site"}, "method": {"name": "r²SCAN supercell at one k-point, searched from several starting structures in PBEsol, corrected for its size, and set against HSE06's band edges", "program": "VASP 6.6.1, with our DFT code for the band edges and the permittivity, and pydefect 0.10.1 for the correction"}, "notes": ["Charges from +1 to −1 were calculated, in a supercell of 48 atoms whose images lie 10.2 Å apart. There, at one mean-value k-point, away from Γ, VASP relaxed ten defect structures with PBEsol, and then, with r²SCAN, the best at each charge that the defect held. A relaxation stops, often at its first step in the second functional, once it is predicted to gain under 4 meV more in the first or 8 meV in the second, and that gain is counted. One that runs out of steps may have up to 50 meV left. The size correction (after Kumagai and Oba) uses a static permittivity of 9.5 to 9.8 by axis.", "Only the nearest neighbours are listed, so longer bonds may be left out.", "The remaining notes are on the crystal's structure and ground state.", "r²SCAN puts Cu's and Ag's filled d levels too high, so such a compound's gap is typically 0.6 to 1.1 eV too narrow, and can close."], "caution": "Some of these results are doubtful; see the notes after them.", "structure": {"cell": {"a": 5.454, "c": 10.958}, "sites": [["Cu", "2a", 0, 0, 0], ["Zn", "4d", 0, 0.5, 0.25], ["In", "2b", 0, 0, 0.5], ["S", "8i", 0.2362, 0.2362, 0.1286]], "relaxed_in": "r²SCAN", "starting_structure": "a calculated one from the Materials Project"}, "values": {"host_band_gap_eV": 2.04, "stable_charges": [1, 0], "transition_levels": [{"charges": "+1/0", "above_valence_band_eV": 2.02, "below_conduction_band_eV": 0.03, "kind": "shallow donor"}], "formation_energy_with_fermi_level_at_valence_band_top_eV": {"+1": -0.91, "0": 1.1}, "formation_energy_with_fermi_level_in_mid_gap_eV": 0.11, "growth_for_these_energies": {"favours_the_defect": "most", "chemical_potentials_from_elements_at_0_K_eV": {"Zn": -0.81, "Cu": 0.0}, "in_equilibrium_with": ["solid ZnS from the Materials Project", "solid CuInS₂ from the Materials Project", "solid InS from the Materials Project"]}, "opposite_growth": {"chemical_potentials_from_elements_at_0_K_eV": {"Zn": -1.36, "Cu": -0.04}, "in_equilibrium_with": ["solid ZnS from the Materials Project", "solid CuInS₂ from the Materials Project", "solid Cu₂InS₃ from Alexandria"], "adds_to_formation_energy_eV": 0.51}}, "ground_state": {"method": "r²SCAN", "program": "our DFT code", "energy_above_hull_meV_per_atom": 5, "magnetic_order": "none"}, "notes_on_the_results": {"notes": ["Aligned by the mean electrostatic potential, HSE06's valence-band top lies 0.67 eV below r²SCAN's, and its conduction-band bottom 0.16 eV above r²SCAN's, whose gap is 1.21 eV with the supercell's settings. Unless it is said below, a deep level stays put while those edges move, so its depth changes by that edge's shift.", "The level (+1/0) is shallow: no deeper state of its electron was found by a search that began in PBEsol, and a hydrogen-like model with a calculated band mass of 0.18 free-electron masses binds it by roughly 0.027 eV.", "At a charge of +1, it has 4 S at 2.33 Å, where Cu had 4 S at 2.30 Å.", "These energies put the crystal 5 meV per atom above its competing phases of other formulas, which is within the functional's error, so it is taken as level with them, which narrows the chemical potentials' range or fixes them.", "At a charge of −1 the extra electrons spread widely from each of the search's usual starting structures that settled in PBEsol, whose conduction band lies too low. So three distorted starting structures were relaxed again at a k-point where that band lies 0.30 eV higher. The lowest structure that kept those electrons localised was relaxed in r²SCAN at the usual k-point, and kept them there too.", "With the Fermi level at the valence-band top, the formation energy is 4.13 eV at a charge of −1. By these runs that charge is never stable, and in a larger cell the defect may not keep it.", "With the Fermi level less than 0.91 eV above the valence-band top its energy is below zero, so it would form until it had pushed the Fermi level back."], "on_the_method": {"known_error": "This sort of defect wasn't checked systematically, but donors' levels deeper than 0.1 eV were 0.4 eV from measured ones on average, and anion vacancies' 0.6 eV; formation energies were 0.5 eV off for Schottky and Frenkel pairs, nearly all in halides, and a like calculation of neutral oxygen vacancies was 0.8 eV off."}}, "run_times": {"this_property": ["Our DFT code, r²SCAN single point (8 atoms, 75 k-points): 5 s on 4 vCPUs (Intel Xeon 6975P-C).", "Our DFT code, HSE06 single point (8 atoms, 5×5×5 k-mesh): 33 s on 16 vCPUs (AMD EPYC).", "Our DFT code, r²SCAN single point with band energies (8 atoms, 147 k-points, bands at 4 k-points): 5 s on 4 vCPUs (Intel Xeon 6975P-C).", "Our DFT code, r²SCAN DFPT Γ-point phonons, permittivity and Born charges with their ground state (8 atoms, 147 k-points, further k-points of its own for the field's response): 79 s on 4 vCPUs (Intel Xeon 6975P-C).", "pydefect, finite-size charge corrections, 14 runs: 2 to 3 s each on 4 vCPUs, summing to 30 s.", "Its runs, timed or not, include those on the perfect crystal, and any on an element, but not those behind its hull of competing phases."]}}